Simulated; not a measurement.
{"formula": "Cr2MnPd9", "space_group": "P4/mmm", "property": "magnetocrystalline anisotropy and orbital moments", "method": {"name": "r²SCAN with spin–orbit coupling, in the projected form, by second variation, summed by tetrahedra", "program": "dft", "known_error": "On 20 ferromagnetic metals in our tests, given their measured structures and orders, it had the measured easy direction for 16 and the anisotropy constant within a factor of two for 10, but another order can reverse its sign. r²SCAN has no unique form for spins that can tilt. On 60 random magnets with small cells, in the DFT code but with smearing, older PAW data and coarser k-meshes, the spin–orbit part in its multicollinear form, which we trust less, differed from the projected form's by a median of 21%, and had the other sign for 6. In the projected form, second variation came within 10% of self-consistent runs for 56 of the 58 of those that had both."}, "notes": ["The anisotropy is for 0 K, and includes the dipolar energy. We haven't tested the orbital moments against measurements.", "The remaining notes are on the crystal's structure and ground state.", "r²SCAN puts the magnetic metals Cr, Fe and Co too low in energy beside many of their compounds, so one that has been made can seem unstable, most of all where that element is among its competing phases.", "r²SCAN can give a metal moments that are too large, or that the real one lacks, and can choose the wrong order."], "values": {"anisotropy_constant_MJ_per_m3": -0.13, "anisotropy_energy_meV_per_magnetic_atom": -0.047, "easy_plane_at_right_angles_to": "c", "direction_is_clear_of_the_k_point_error": true, "orbital_moments_μB": {"spins along c": {"Cr": 0.02, "Mn": 0.016}, "spins along [110]": {"Cr": 0.019, "Mn": 0.015}}}, "structure": {"cell": {"a": 3.894, "c": 11.694}, "sites": [["Cr", "2g", 0, 0, 0.3345], ["Mn", "1a", 0, 0, 0], ["Pd", "1c", 0.5, 0.5, 0], ["Pd", "2e", 0, 0.5, 0.5], ["Pd", "2h", 0.5, 0.5, 0.334], ["Pd", "4i", 0, 0.5, 0.1677]], "relaxed_in": "r²SCAN", "starting_structure": "a calculated one from the Alexandria database"}, "ground_state": {"method": "r²SCAN", "program": "dft", "energy_above_hull_meV_per_atom": 8, "magnetic_order": "antiferromagnetic"}, "notes_on_the_results": {"notes": ["In the calculated order, spins are opposed in all of the Cr–Cr pairs at 3.87 Å and in all at 3.89 Å. The real crystal's pattern can be another.", "Spin–orbit coupling is added to the collinear state by second variation. In r²SCAN the spin moments within atomic spheres are Cr ±3.44, Mn ±4.26 μB. The magnetic atoms are taken to be those of Cr and Mn.", "The spins lie in the plane at right angles to c. Along c they cost 0.047 meV per magnetic atom more, so K = −0.126 MJ/m³, to within about 0.048 from the k-points and how they are summed.", "In meV per magnetic atom, the energy along [110] less that along c is made of −0.082 from spin–orbit coupling in second variation with smearing, +0.035 from removing the smearing and +0.000 from the dipolar fields between the atoms (without a sample's shape). Half the change in each element's spin–orbit energy is Cr −0.003, Mn −0.003, Pd −0.089. That splits what two elements cause together equally between them, and would add up to the first part if second order were exact.", "Orbital moments are means over a site's atoms, projected on orthogonalised (Löwdin) atomic orbitals, in second variation, and positive where parallel to the atom's spin.", "The dipolar part is summed over the spin density of the run without spin–orbit coupling. It leaves out each atom's field on itself, taking an atom to be all the points that lie nearest to it.", "In its projected form, r²SCAN sees the spin density only along the direction that is being tested, so a tilt of the spins away from that direction has no exchange field.", "The finest k-mesh has 1,176 points. The directions' energies are summed on it by tetrahedra, which have no smearing but converge more slowly with the k-mesh. The density, the spin and orbital moments and the elements' shares have a Gaussian smearing of 0.1 eV. The PAW data and the cutoff, of 528 eV, are the defaults of the DFT code."]}, "run_times": {"this_property": ["r²SCAN single point (24 atoms, 147 k-points, spin-polarised): 59 s on 8 vCPUs (Intel Xeon).", "NumPy and SciPy, dipolar sum over the spin density: 21 s on 8 vCPUs (Intel Xeon).", "r²SCAN single point with force-theorem magnetic anisotropy, continued from the converged state (24 atoms, 147 k-points, 1,176-point k-mesh for the non-self-consistent bands, spin-polarised): 12 min on 8 vCPUs (Intel Xeon).", "Together these used 1.8 vCPU-hours."]}}